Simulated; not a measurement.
{"formula": "NH4Al(CO3)(OH)2", "space_group": "Pnma", "property": "electronic permittivity and Born charges", "method": {"name": "HSE06 perturbation theory, with the ions held, on the structure from r²SCAN+rVV10", "program": "dft", "known_error": "In our tests of HSE06 on 19 crystals without moments, the electronic permittivity was typically 2% from the measured one, and at worst 35% too low, but no tested crystal was molecular or hydrogen-bonded."}, "notes": ["The indices and the reflectance, at normal incidence, hold well below the gap and above the vibrations, and the polarisability is by Clausius and Mossotti's relation. A single permittivity is a mean over directions, and the single index and the reflectance follow from the mean electronic permittivity. The principal indices are listed lowest first, and the birefringence is their spread.", "Tensors have x along a and y in the plane of a and b, and a Born tensor is that of the atom at its site's listed position, with a row for each direction of the field. An element's sites are numbered in the structure's order.", "The structure's stability wasn't tested in HSE06.", "The remaining notes are on the crystal's structure and ground state.", "The gap in r²SCAN+rVV10 is typically 20 to 30% too narrow, by our tests."], "structure": {"cell": {"a": 5.7, "b": 6.488, "c": 11.863}, "sites": [["N", "4c", 0.2324, 0.25, 0.1041], ["H", "4c", 0.0561, 0.25, 0.0833], ["H", "4c", 0.334, 0.25, 0.0323], ["H", "8d", 0.2334, 0.6225, 0.6541], ["H", "8d", 0.2384, 0.5279, 0.8338], ["Al", "4c", 0.484, 0.25, 0.7504], ["C", "4c", 0.2375, 0.25, 0.5387], ["O", "4c", 0.0373, 0.25, 0.5911], ["O", "4c", 0.2424, 0.25, 0.4317], ["O", "4c", 0.4313, 0.25, 0.5945], ["O", "8d", 0.2337, 0.058, 0.7664]], "relaxed_in": "r²SCAN+rVV10", "starting_structure": "a calculated one from the Materials Cloud three-dimensional crystals database, as copied in the data set Massive Atomic Diversity"}, "values": {"electronic_permittivity": 2.42, "refractive_index": 1.55, "principal_refractive_indices": [1.482, 1.567, 1.611], "birefringence": 0.129, "reflectance_below_the_gap": 0.047, "electronic_polarisability_Å3_per_formula_unit": 8.39, "electronic_permittivity_tensor": [[2.46, 0, 0], [0, 2.2, 0], [0, 0, 2.59]], "born_charges_e": [{"site": "N", "mean": -0.82, "tensor": [[-0.83, 0, 0.05], [0, -0.77, 0], [-0.09, 0, -0.87]]}, {"site": "H1", "mean": 0.54, "tensor": [[1.04, 0, 0.21], [0, 0.25, 0], [0.33, 0, 0.34]]}, {"site": "H2", "mean": 0.5, "tensor": [[0.65, 0, -0.4], [0, 0.23, 0], [-0.33, 0, 0.63]]}, {"site": "H3", "mean": 0.55, "tensor": [[0.23, 0.03, -0.03], [0.04, 0.73, -0.44], [-0.03, -0.41, 0.67]]}, {"site": "H4", "mean": 0.59, "tensor": [[0.41, 0, 0.01], [0.02, 0.65, 0.3], [0.03, 0.38, 0.72]]}, {"site": "Al", "mean": 2.97, "tensor": [[3.18, 0, 0.57], [0, 2.62, 0], [0.06, 0, 3.12]]}, {"site": "C", "mean": 2.21, "tensor": [[2.91, 0, -0.22], [0, 0.36, 0], [0.06, 0, 3.36]]}, {"site": "O1", "mean": -1.54, "tensor": [[-2.06, 0, 0.57], [0, -0.66, 0], [0.53, 0, -1.91]]}, {"site": "O2", "mean": -1.58, "tensor": [[-1.29, 0, 0.17], [0, -0.87, 0], [0.18, 0, -2.58]]}, {"site": "O3", "mean": -1.47, "tensor": [[-1.85, 0, -0.62], [0, -0.67, 0], [-0.74, 0, -1.89]]}, {"site": "O4", "mean": -1.54, "tensor": [[-1.51, 0.02, 0.01], [0, -1.63, -0.01], [-0.02, 0.11, -1.49]]}]}, "ground_state": {"method": "r²SCAN+rVV10", "program": "dft", "energy_above_hull_meV_per_atom": 0, "magnetic_order": "none"}, "run_times": {"this_property": ["HSE06 single point (56 atoms, 8 k-points): 19 s on 16 vCPUs (AMD EPYC).", "HSE06 DFPT permittivity and Born charges with their ground state (56 atoms, 8 k-points, further k-points of its own for the field's response): 59 s on 16 vCPUs (AMD EPYC).", "Together these used 21 vCPU-minutes."]}}